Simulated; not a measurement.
{"formula": "Li3SmBi2", "space_group": "P-3m1", "property": "Seebeck coefficient against doping and temperature", "of": {"carriers": "electrons"}, "method": {"name": "Boltzmann equation at a constant relaxation time, on r²SCAN's bands with spin–orbit coupling", "program": "VASP 6.6.1 and BoltzTraP2 26.3.1", "known_error": "In our tests on six undoped semimetals at 300 K, it had the wrong sign in four, and missed the measured coefficients by 9 to 177 μV/K. In later tests with our DFT code on ScAs and WSi₂, whose bands overlap by over 1 eV, it had the right signs, and missed their small coefficients by up to 7 μV/K. Our only test on a doped crystal whose bands overlap by over 0.1 eV in r²SCAN was Cu₃SbSe₄, which is really a semiconductor, and there it missed measured coefficients by up to 340 μV/K."}, "notes": ["The bands are VASP's, with its own PAW files, since our DFT code can't give spin–orbit coupling with the PAW files that we made to hold 4f in the core. So their gap without the coupling can differ from the ground state's.", "BoltzTraP2 interpolated the bands from 732 k-points that symmetry leaves distinct, and misses further points near the edges by about 1 meV.", "Each mass is that of one parabolic band with as many electrons and the same conductivity or Seebeck coefficient. Those are of the electrons alone, and count the undoped crystal's own among them.", "The values without an axis are for grains of all orientations side by side.", "While one sign of carrier conducts, the coefficient depends on how the relaxation time changes with energy, and not on its length. The second set of values has scattering in proportion to the density of states, which in doped crystals missed measurements by more, nearly always falling short, and sometimes had the wrong sign. Among undoped semimetals it had the measured sign in CoSi, NbP, NbAs, TaAs and ScAs, but on r²SCAN's bands not in Fe₂VAl.", "Doping only moves the Fermi level in the static crystal's bands, which is crude at 10²¹ per cm³. Phonon drag and polarons are left out, and whether the crystal can be so doped or so heated isn't calculated.", "The remaining notes are on the crystal's structure and ground state.", "Sm is calculated as trivalent, with its 4f electrons held in the core, so their moment and levels are left out. Its PAW file is pslibrary's, regenerated with an added f projector that was set by agreement with VASP.", "The ground state's values with spin–orbit coupling are our DFT code's without it, plus the changes that VASP finds in r²SCAN, since our DFT code can't add it with our PAW files that hold 4f electrons in the core."], "caution": "Some of these results are doubtful; see the notes after them.", "values": {"net_doping_per_cm3": [1e+18, 1e+19, 1e+20, 1e+21], "seebeck_coefficient_microvolt_per_K": {"300 K": [-14, -14, -18, -35], "600 K": [-22, -23, -31, -59], "900 K": [-23, -25, -35, -74]}, "seebeck_coefficient_with_scattering_by_density_of_states_microvolt_per_K": {"300 K": [23, 22, 18, 2], "600 K": [49, 49, 45, 4], "900 K": [56, 56, 56, 16]}, "seebeck_coefficient_by_axis_microvolt_per_K": {"a": {"300 K": [-22, -22, -27, -43], "600 K": [-38, -39, -49, -73], "900 K": [-44, -46, -58, -92]}, "c": {"300 K": [3, 3, 3, 12], "600 K": [12, 12, 11, 18], "900 K": [27, 26, 25, 23]}}, "conductivity_over_relaxation_time_1e18_per_ohm_m_s": {"300 K": [37, 37, 39, 68], "600 K": [39, 39, 41, 69], "900 K": [43, 43, 45, 70]}, "conductivity_over_relaxation_time_by_axis_1e18_per_ohm_m_s": {"a": {"300 K": [37, 37, 40, 86], "600 K": [40, 40, 43, 87], "900 K": [46, 46, 48, 89]}, "c": {"300 K": [36, 36, 36, 31], "600 K": [37, 37, 36, 32], "900 K": [38, 38, 37, 32]}}, "undoped_seebeck_coefficient_microvolt_per_K": {"300 K": -14, "600 K": -22, "900 K": -23}, "undoped_seebeck_coefficient_with_scattering_by_density_of_states_microvolt_per_K": {"300 K": 23, "600 K": 49, "900 K": 56}, "undoped_seebeck_coefficient_by_axis_microvolt_per_K": {"a": {"300 K": -22, "600 K": -38, "900 K": -44}, "c": {"300 K": 3, "600 K": 12, "900 K": 27}}, "undoped_conductivity_over_relaxation_time_1e18_per_ohm_m_s": {"300 K": 36, "600 K": 39, "900 K": 43}, "undoped_conductivity_over_relaxation_time_by_axis_1e18_per_ohm_m_s": {"a": {"300 K": 37, "600 K": 40, "900 K": 46}, "c": {"300 K": 36, "600 K": 37, "900 K": 38}}, "undoped_carriers_of_each_sign_per_cm3": {"300 K": 1.9e+20, "600 K": 2.1e+20, "900 K": 2.6e+20}, "fermi_level_above_the_conduction_band_bottom_eV": {"300 K": [0.13, 0.13, 0.15, 0.31], "600 K": [0.11, 0.11, 0.14, 0.29], "900 K": [0.09, 0.09, 0.11, 0.28]}, "conductivity_mass_in_electron_masses": {"300 K": [0.35, 0.36, 0.38, 0.5], "600 K": [0.4, 0.4, 0.41, 0.51], "900 K": [0.44, 0.44, 0.45, 0.53]}, "seebeck_mass_in_electron_masses": {"300 K": [0.9, 0.9, 0.95, 1.6], "600 K": [1.1, 1.1, 1.1, 1.5], "900 K": [1.2, 1.2, 1.2, 1.5]}, "highest_power_factor_over_relaxation_time_1e10_W_per_m_K2_s": {"300 K": 8.3, "600 K": 24, "900 K": 39}, "doping_at_that_power_factor_per_cm3": {"300 K": 1e+21, "600 K": 1e+21, "900 K": 1e+21}, "seebeck_coefficient_at_that_power_factor_microvolt_per_K": {"300 K": -35, "600 K": -59, "900 K": -74}, "overlap_of_these_bands_eV": 0.58}, "structure": {"cell": {"a": 4.663, "c": 7.409}, "sites": [["Li", "1a", 0, 0, 0], ["Li", "2d", "1/3", "2/3", 0.1469], ["Sm", "1b", 0, 0, 0.5], ["Bi", "2d", "1/3", "2/3", 0.7508]], "relaxed_in": "r²SCAN", "starting_structure": "a measured one from the Crystallography Open Database"}, "ground_state": {"method": "r²SCAN", "program": "our DFT code", "energy_above_hull_meV_per_atom": 0, "magnetic_order_without_4f_moments": "none"}, "notes_on_the_results": {"notes": ["The undoped crystal's own electrons and holes change the coefficient by 10 μV/K or more up to 10²¹ per cm³ at 300 K, up to 10²¹ at 600 K and up to 10²¹ at 900 K, and the second set's often at heavier doping and lower temperature too. Those values hang on the overlap, and on giving electrons and holes the same relaxation time. r²SCAN can close a real gap. In our DFT code and without spin–orbit coupling, HSE06 gives these bands no gap.", "The bands have an overlap of 0.58 eV, against an overlap of 0.08 eV without spin–orbit coupling. A narrow gap or an overlap can change much with the method, and these results with it. The 4f electrons of Sm are held in the core. That leaves out their moments, which would scatter the carriers, and their levels, which may lie in the gap and trap them.", "Within 0.3 eV of their bottom, the conduction bands have minima at L (3 valleys). Valleys with a barrier of under 15 meV between them count as one.", "If the real crystal has a gap, even HSE06 may leave it too narrow or closed, since the structure was relaxed without one, which can move the bonds that set it.", "The undoped values hang on the overlap, and the coefficient above all on the assumption that electrons and holes have the same relaxation time. At 300, 600 and 900 K the two sets disagree even in its sign, so the bands alone don't settle it.", "The highest power factor is sought among the dopings of 10¹⁷ to 10²¹ per cm³ that give the coefficient the carriers' own sign, and leave the Fermi level within 0.5 eV of the overlap. At 300, 600 and 900 K it is still rising at one of those limits. At 300, 600 and 900 K its coefficient is under 100 μV/K in size, so the carriers' own conduction of heat would leave a poor thermoelectric.", "The remaining notes are on the crystal's structure and ground state.", "The ground state's bands, in r²SCAN, touch or overlap only slightly, and that functional can close a real gap."]}, "run_times": {"this_property": ["VASP, r²SCAN single point, 3 runs (6 atoms): from 37 s (36 k-points, light settings) to 2.4 min (450 k-points) on 4 vCPUs (AMD EPYC), summing to 4.4 min.", "VASP, r²SCAN single point with band energies (6 atoms, 450 k-points, bands at 486 k-points): 5.5 min on 16 vCPUs (AMD EPYC).", "VASP, r²SCAN+SOC single point with band energies, 4 runs (6 atoms, 450 k-points): from 11 min (bands at 40 k-points) to 92 min (bands at 255 k-points) on 16 vCPUs (AMD EPYC), summing to 3.2 h.", "BoltzTraP2, band interpolation and Boltzmann transport (6 atoms, 5 bands, 732 irreducible k-points): 37 s on 4 vCPUs (AMD EPYC).", "BoltzTraP2, band interpolation and search for valleys (6 atoms, 5 bands, 732 irreducible k-points): 34 s on 4 vCPUs (AMD EPYC).", "Together these used 54 vCPU-hours."]}}